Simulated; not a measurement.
{"material": "amorphous Al₀.₈Zr₀.₂O₁.₆ on 4H-SiC", "family": "amorphous insulators on GaN and silicon carbide", "design": {"channel": "4H-SiC", "host": "Al", "guest": "Zr", "share": 0.2, "nitrogen": 0}, "what": "band alignment of amorphous Al₀.₈Zr₀.₂O₁.₆ on 4H-SiC(0001)", "method": "The line-up is the mean of 10 stacks in r²SCAN, and the insulator's edges are the median of 6 vibrating cells in dielectric-dependent PBE0. All were quenched with the learned potential PET-MAD. The channel's edges are HSE06's, with spin–orbit coupling. The code is our DFT code, but for the channel's lattice and spin–orbit shift and the permittivity, which are VASP's. The interfaces are abrupt, with no interlayer. A stack has a gap if r²SCAN gives it over 0.3 eV at its one k-point. The others are averaged in, and the barriers are unsound if they are the majority. VASP is version 6.6.1, in our patched build r9 for the channel, and our patched build r10 for the permittivity. Stacks and cells of the glass are tested by their structures, with limits of our own, and those that fail are left out of the means. A stack fails if no chain of bonds leads through its insulator, if it holds a molecule of N₂, or if it partly crystallised. A cell of the glass fails for either of the last two reasons, and also counts as partly crystallised if neighbouring cations' bond-order vectors q₆ overlap by over 0.5 on average. One with a bond between two anions is also run in r²SCAN on 2×2×2 k-points, and fails unless it has a gap of at least 0.5 eV there. Any that fail several tests are counted under only one. The method's own check against measurements was made without these tests. In 3 of the 6 cells of the glass that count, the conduction edge passes over a different number of empty levels in the snapshot than at rest, so its shift with the vibrations is partly a change of level. PET-MAD gives forces in two ways, as the gradient of its energy and by a quicker direct prediction, which needn't agree with it. The glass alone was quenched with the gradient. The stacks, and the glasses in the method's own check against measurements, were quenched with the direct forces. On average, the middles of the stacks' films are 87% as dense as the glass. The optical permittivity is from r²SCAN in VASP.", "check_against_measurements": {"summary": "Barriers for holes were compared with 18 photoemission values from three groups, mostly of simple oxides on GaN. A change of insulator within one group's values was 0.63 eV off, against 1.03 eV for predicting no change, but among the metal oxides alone it was hardly better than predicting no change. Barriers for electrons failed the same check (1.6 eV off, no better than no change), and oxynitrides, the interface's own dipole and the other properties are unchecked.", "properties": {"barrier for holes": {"bar": "missed, with an error in a change of 0.63 eV, where 0.5 was allowed and predicting no change gives 1.03", "least_change_taken_as_resolved": "0.65 eV"}}, "failed": {"barrier for electrons": "an error in a change of 1.63 eV, against a bar of 0.50 and 1.60 for predicting no change"}}, "known_limit": "Against 12 measured cases on GaN and SiC, ten of this method's conduction edges were within about 0.8 eV, as often high as low. MgO's was about 3 eV too low, and that of an oxide of Al and Ti 1.5 eV too high. So a change in the barrier for electrons between insulators was no better than predicting none.", "caveats": ["By our own rule, a cell is partly crystallised if its cations' strongest Bragg peak is over half a perfect crystal's. Glassy ones have 0.15 to 0.4 of it, and some lie between.", "The hybrid's gaps of these glasses can miss those of real films by about 2 eV either way. Silica's is 9.9 eV against a measured 8.9 (Afanas'ev and Stesmans, 2000), and MgO's barriers on GaN are 2.3 eV for holes and 0.1 for electrons, against a measured 1.2 and 2.8 (Supardan and colleagues, 2019)."], "against_photoemission": "This very pair wasn't compared. In the check's Al₂O₃ on 4H-SiC, the insulator's conduction edge over the channel's valence edge is 0.82 eV below one group's measured value, and the barrier for holes is 0.71 eV above one group's measured value. This design may miss by another amount.", "percent_of_stacks_with_a_gap": 100.0, "channel_gap_ev": 3.137, "values": {"electron_barrier_ev": 1.19, "hole_barrier_ev": 2.611, "insulator_gap_ev": 6.938, "density_g_cm3": 3.479, "optical_permittivity": 3.009}, "standard_errors_of_sampling": {"electron_barrier_ev": 0.122, "hole_barrier_ev": 0.13, "insulator_gap_ev": 0.103, "density_g_cm3": 0.034, "optical_permittivity": 0.024}, "tests_of_the_structures": {"stacks": {"calculated": 10, "passed": 10}, "cells_of_the_glass": {"calculated": 6, "passed": 6}}, "definitions": "The barrier for holes is the channel's valence edge less the insulator's, and that for electrons is the insulator's conduction edge less the channel's. By our own rule, the glass's valence edge passes over one filled level for every 20 anions, which in oxides usually puts it 0.2 to 0.7 eV under the highest, and with nitrogen can put it further. Its conduction edge passes over up to as many empty levels that are spread over fewer than ten atoms.", "run_times": ["r²SCAN and HSE06 on the channel's crystal in our DFT code (8 atoms): 8 s on 16 vCPUs (Intel Xeon).", "melt and quench of the insulator on the channel with PET-MAD, 10 runs (284 atoms): 899 to 1,147 s each on 16 vCPUs (AMD EPYC, Intel Xeon).", "r²SCAN relaxation of the stack in our DFT code, 10 runs (380 atoms): 129 to 370 s each on 16 vCPUs (AMD EPYC, Intel Xeon).", "melt, quench and vibrations of the glass with PET-MAD, on its energy's gradient, 6 runs (117 atoms): 4,792 to 5,523 s each on 4 vCPUs (AMD EPYC).", "r²SCAN relaxation of the glass in our DFT code, 6 runs (117 atoms): 91 to 323 s each on 16 vCPUs (AMD EPYC, Intel Xeon).", "levels of the glass in our DFT code, once with HSE06 and twice with dielectric-dependent PBE0, 6 runs (117 atoms): 148 to 467 s each on 16 vCPUs (AMD EPYC, Intel Xeon)."]}